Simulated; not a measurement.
{"formula": "MnCuSb", "space_group": "F-43m", "property": "Raman spectrum", "method": {"name": "harmonic modes at Γ, from force constants by displacements in r²SCAN", "program": "The DFT code, with our own scripts for the modes and their symmetries", "known_error": "In our tests on 8 metals, half of 23 measured Raman lines were met within 2.1%, but three were 13 to 15% off."}, "notes": ["Only a few kinds of bond are examined in naming a mode's motion, so it may also stretch others.", "The lines' areas aren't calculated.", "The magnetic order has less symmetry than the atoms, and the modes are averaged over its domains, so any splitting that it causes is left out.", "Scattering by magnons is left out.", "The k-points can move a metal's low modes far: in our tests a denser mesh raised one by half in one metal, and made a large imaginary one real in another.", "The values leave out spin–orbit coupling.", "The remaining notes are on the crystal's structure and ground state.", "r²SCAN can give a metal moments that are too large, or that the real one lacks, and can choose the wrong order.", "r²SCAN's large moments on Mn made several metals' volumes over 5% too large in our tests."], "caution": "Some of these results are doubtful; see the notes after them.", "structure": {"cell": {"a": 6.086}, "sites": [["Mn", "4a", 0, 0, 0], ["Cu", "4c", 0.25, 0.25, 0.25], ["Sb", "4b", 0.5, 0.5, 0.5]], "relaxed_in": "r²SCAN", "starting_structure": "a calculated one from the Materials Project"}, "values": {"lines_allowed_by_symmetry": 2, "strongest_line_cm-1": null, "strongest_line_percent_of_area": null, "strongest_line_efficiency_1e-9_per_cm_per_sr": null, "total_efficiency_1e-9_per_cm_per_sr": null, "lines": [{"frequency_cm-1": 143, "symmetry": "T2", "kinetic_energy_and_motion": "Mn 67%, Sb 33%"}, {"frequency_cm-1": 192, "symmetry": "T2", "kinetic_energy_and_motion": "Cu 73%, Sb 17%; stretches Cu–Sb"}], "optical_modes_by_where_symmetry_allows_them": {"Raman and infrared": "2T2"}}, "ground_state": {"method": "r²SCAN", "program": "dft", "energy_above_hull_meV_per_atom": 28, "magnetic_order": "antiferromagnetic"}, "notes_on_the_results": {"notes": ["In r²SCAN the crystal has no gap, so any laser would be in resonance.", "A separate calculation of its harmonic spectrum, by frozen waves, found no imaginary mode at its own wavevectors."]}, "run_times": {"this_property": ["r²SCAN finite-difference Γ-point phonons with their ground state (6 atoms, 768 k-points, spin-polarised): 5.8 min on 16 vCPUs (AMD EPYC)."]}}